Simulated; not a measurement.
{"formula": "MoH5C9O3F3", "space_group": "P1", "property": "orbital make-up of the electronic states", "method": {"name": "r²SCAN+rVV10, with Löwdin's projections of the states", "program": "our DFT code", "known_error": "In our tests on 61 crystals, our DFT code and VASP agreed within 0.05 eV on a centre and 1 point on a share nine times in ten, but another choice of orbitals often changes a share by 10 to 60% of itself, and typically moves a centre by 0.1 eV, or by 0.3 for an early metal's d and 0.7 for a metal's p."}, "notes": ["Our DFT code projects the states on free atoms' orbitals, made orthogonal by Löwdin's method, and our own script averages over energy, so counts and shares are approximate.", "A shell's centre is the mean energy of the middle 80% of its filled states, over all its element's atoms, and its marks are the means around their 10% and 90% points. Its count includes its share of the bonds, so a formally empty shell has one too.", "What a shell has below the lowest energy that is counted, as in the 2s bands of N, O and F, is left out, so its count can be short.", "Energies are from the valence-band top, and states are counted down to −12 eV. A shell may have gaps between its marks, so its centre is a mean and needn't be a level. Weight in a distant band can pull a mark far out, and the centre too.", "The shares of the highest filled and the lowest empty state are means over any states that are degenerate with them. Those within 0.3 eV can differ, since a flatter band nearby can outweigh that state.", "The rest of the states lies in shells that aren't named, such as most elements' outer s, or in no orbital, as between the atoms. Most metals' empty p shells aren't projected on, so their neighbours' counts and shares take in part of that weight.", "The remaining notes are on the crystal's structure and ground state.", "In a crystal of molecules, the gap in r²SCAN+rVV10 was typically 35 to 45% narrower than by G₀W₀ in our tests."], "structure": {"cell": {"a": 6.315, "b": 6.417, "c": 6.715, "alpha": 107.56, "beta": 97.57, "gamma": 106.9}, "sites": [["Mo", "1a", 0.0034, 0.0071, 0.0001], ["H", "1a", 0.1119, 0.399, 0.8274], ["H", "1a", 0.192, 0.7201, 0.6596], ["H", "1a", 0.4182, 0.1841, 0.8389], ["H", "1a", 0.6951, 0.0669, 0.6414], ["H", "1a", 0.7459, 0.6505, 0.5437], ["C", "1a", 0.0737, 0.213, 0.7702], ["C", "1a", 0.1166, 0.8539, 0.6823], ["C", "1a", 0.1522, 0.8496, 0.1566], ["C", "1a", 0.2176, 0.2667, 0.26], ["C", "1a", 0.2364, 0.0985, 0.7761], ["C", "1a", 0.7157, 0.6894, 0.9744], ["C", "1a", 0.8032, 0.1339, 0.1675], ["C", "1a", 0.8542, 0.0381, 0.6732], ["C", "1a", 0.8815, 0.8175, 0.6192], ["O", "1a", 0.245, 0.7585, 0.2412], ["O", "1a", 0.3355, 0.4108, 0.4162], ["O", "1a", 0.6895, 0.2121, 0.2639], ["F", "1a", 0.5092, 0.6799, 0.8705], ["F", "1a", 0.679, 0.6567, 0.1591], ["F", "1a", 0.7394, 0.4851, 0.8537]], "relaxed_in": "r²SCAN+rVV10", "starting_structure": "a measured one from the Crystallography Open Database"}, "values": {"filled_shells": {"Mo 4d": {"electrons_per_atom": 5.0, "centre_eV": -2.16, "lower_mark_eV": -6.8, "upper_mark_eV": 0.0}, "H 1s": {"electrons_per_atom": 0.7, "centre_eV": -6.29, "lower_mark_eV": -8.9, "upper_mark_eV": -4.1}, "C 2p": {"electrons_per_atom": 2.5, "centre_eV": -5.12, "lower_mark_eV": -8.7, "upper_mark_eV": -1.4}, "O 2p": {"electrons_per_atom": 4.4, "centre_eV": -6.0, "lower_mark_eV": -8.7, "upper_mark_eV": -3.2}, "F 2p": {"electrons_per_atom": 5.4, "centre_eV": -5.79, "lower_mark_eV": -9.8, "upper_mark_eV": -3.5}}, "shares_within_0.3_eV_of_the_valence_band_top_percent": {"Mo 4d": 57, "O 2p": 22, "C 2p": 17, "F 2p": 2, "the rest": 2}, "shares_within_0.3_eV_of_the_conduction_band_bottom_percent": {"C 2p": 52, "O 2p": 20, "Mo 4d": 13, "F 2p": 2, "the rest": 13}, "shares_of_the_highest_filled_state_percent": {"Mo 4d": 55, "O 2p": 24, "C 2p": 17, "F 2p": 1, "the rest": 3}, "shares_of_the_lowest_empty_state_percent": {"C 2p": 50, "O 2p": 19, "Mo 4d": 14, "F 2p": 2, "the rest": 14}}, "ground_state": {"method": "r²SCAN+rVV10", "program": "our DFT code", "energy_above_hull_meV_per_atom": 400, "magnetic_order": "none"}, "run_times": {"this_property": ["Our DFT code, r²SCAN+rVV10 single point with density of states (21 atoms, 100 k-points, 900-point k-mesh for the density of states): 56 s on 16 vCPUs (AMD EPYC)."]}}